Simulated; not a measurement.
{"step": "HCOOH* → HCOO* + H*", "covered_by": "I*, 6 in the cell, or 5.4 a nm²", "face": "Mo(321)", "about": "Part of a network of reactions for the thermal atomic layer deposition of Mo on itself. The slab was cut from the crystal at rev-vdW-DF2's lattice (a = 3.149 Å), and is 8.2 Å thick, with its lowest 45% of atoms held. It has narrow (110) terraces, between close-packed steps. In rev-vdW-DF2's tests of this slab with Cl, CO and an adatom, a finer k-mesh than the energies' moved an energy of adsorption by up to 0.02 eV (0.9%), a wider cell (where the site was the same) by 0.010 eV (0.5%), and more held layers by 0.007 eV (0.4%), where the percentages are of those energies' mean size.", "method": "Plane-wave PAW DFT in our DFT code. rev-vdW-DF2 made the structures and vibrations, from starts that learned potentials proposed, and r²SCAN+rVV10, optB88-vdW and RPBE are single points on those structures. optB88-vdW is close kin to rev-vdW-DF2, so their agreement shows little. RPBE has no dispersion, so it binds large fragments too weakly, to the slab and to each other. A star marks what is adsorbed. Energies are electronic, with no zero-point energy unless they say so. PET-MAD ran with D3 dispersion. The slab is Mo66, with its lowest 30 atoms held, in a cell of 1.11 nm² by 25 Å, with a dipole correction. Its k-mesh is 2×2 shifted for structures and 3×3 for energies, which are extrapolated from a Gaussian smearing of 0.2 eV. Each energy had a search for lower electronic states. rev-vdW-DF2's also tested for a magnet, and the other methods have spin only where it found one. In a bond or a structure the slab's atoms are marked (s) and the layer's (l), and z is from the slab's highest atom under the layer alone. Atoms count as bonded within 1.22 times the sum of their covalent radii plus 0.1 Å, and hollows of different stacking aren't told apart. Wavenumbers are with the slab held still, so by the reduced mass the stretch of a bond to one of its atoms is too low, by up to about half where that atom is much the lighter. The layer is held still too, so the stretch of a heavy atom's bond to one of its light atoms can be several times too low. The layer's copies are spectators, and whatever the equation names is added to them. Every structure has that same count, which stay whole on the slab but are arranged anew, and its energy is taken against the layer alone, as its own search arranged it, which needn't be the lowest way. What is added can squeeze the spectators into the rest of a small cell, which can cost more than on a wide face at this coverage. Only a metal atom that is added, bare or in a complex, may bond to spectators, and not if one of its ligands is their like. Any other bond to one counts as another species, and so as another step. Whether such a layer would form, or last at a process's temperature, isn't tested here. Each reactant and product is at its lowest found, in a cell of its own with the whole layer.", "the_layer_alone_in_rev-vdW-DF2": {"copies_by_their_bonds": {"I to 3 Mo": 3, "I to 2 Mo": 3}}, "search": "The learned potential PET-MAD began 18 scans and 40 guesses with the bonds half made, tried tops in 64 further arrangements of the spectators, and refined the lowest. DFT tried 3 of its lowest paths, and a lower one may exist. Moves between sites, of the spectators too, are taken to be faster than the step.", "known_errors": ["Against 15 barriers of small molecules on Ru, Rh, Ir and NiAl, derived from measurements (three are those of functionals that match molecular beams, one of them RPBE), the mean absolute error was 0.41 eV (46% of the mean size) in rev-vdW-DF2, 0.50 (55%) in r²SCAN+rVV10, 0.35 (39%) in optB88-vdW and 0.16 (18%) in RPBE. On average rev-vdW-DF2 put the 7 from the gas 0.56 eV (77%) too low, the 5 splittings on the surface 0.29 eV (31%) too low and the 3 recombinations 0.28 eV (22%) too high. In rev-vdW-DF2, 29 differences between them of over 0.2 eV (0.87 on average) were 58% off, and 86% had the right sign. So rev-vdW-DF2 missed our pass mark (0.2 eV and 25%, with differences under 50% off and 85% right in sign). RPBE met it. Trends between faces are barely tested. No measured case had a halogen, a precursor or a large ligand, or was on Mo or a silicide.", "That check is of clean faces. Among spectators only two values were checked, water's binding among O on Ru and CO's barrier to burning among O on Rh (with 0.44 of a layer, against the measured 0.5), and the mean absolute error was 0.18 eV (20% of the mean size) in rev-vdW-DF2, 0.33 (37%) in r²SCAN+rVV10, 0.18 (21%) in optB88-vdW and 0.27 (30%) in RPBE. These are too few for a pass.", "A lower arrangement may exist. A fragment that is no step's reactant has seldom had such a start.", "Of 161 random states and tops on covered faces, a search twice as long from another seed found one lower by over 0.1 eV for 29 (18%), by 1.12 eV at most, and only a higher one for 25. It found one for 1 of the 2 that had none.", "In 14 random cases with no spin in the narrower cells, VASP's r²SCAN+rVV10 gave the saddles' heights over their two ends within 0.008 eV of this program's on average (1.0% of their mean size), and 0.04 eV at worst."], "outcome": "The top is a saddle that was converged on DFT's forces, with a negative curvature along its mode. DFT relaxations from its two sides gave the structures before and after it. Those could stop at 0.05 eV/Å, so either may be a shelf and no true minimum.", "top_above_the_reactants_eV": {"covered": {"rev-vdW-DF2": 0.31, "r²SCAN+rVV10": 0.4, "optB88-vdW": 0.28, "RPBE": 0.09, "range": "0.31 eV, 115% of their mean size (0.12 eV without RPBE)"}, "clean": {"rev-vdW-DF2": 0.6, "r²SCAN+rVV10": 0.63, "optB88-vdW": 0.69, "RPBE": 1.07}}, "top_above_the_free_molecule_eV": {"covered": {"rev-vdW-DF2": -0.21, "r²SCAN+rVV10": -0.41, "optB88-vdW": -0.22, "RPBE": 0.85, "range": "1.26 eV, 298% of their mean size (0.20 eV without RPBE)", "signs": "differ, but only by RPBE's"}, "clean": {"rev-vdW-DF2": -1.16, "r²SCAN+rVV10": -1.42, "optB88-vdW": -1.07, "RPBE": 0.0}}, "top_above_the_products_eV": {"covered": {"rev-vdW-DF2": 1.55, "r²SCAN+rVV10": 1.62, "optB88-vdW": 1.5, "RPBE": 1.41, "range": "0.21 eV, 14% of their mean size (0.12 eV without RPBE)"}, "clean": {"rev-vdW-DF2": 2.0, "r²SCAN+rVV10": 2.12, "optB88-vdW": 2.18, "RPBE": 2.55}}, "reaction_energy_eV": {"covered": {"rev-vdW-DF2": -1.24, "r²SCAN+rVV10": -1.22, "optB88-vdW": -1.22, "RPBE": -1.32, "range": "0.10 eV, 8% of their mean size (0.02 eV without RPBE)", "signs": "agree"}, "clean": {"rev-vdW-DF2": -1.4, "r²SCAN+rVV10": -1.49, "optB88-vdW": -1.49, "RPBE": -1.48}}, "rise_of_the_top_from_the_clean_face_eV": {"rev-vdW-DF2": 0.95, "r²SCAN+rVV10": 1.02, "optB88-vdW": 0.85, "RPBE": 0.84, "range": "0.18 eV, 20% of their mean size (0.17 eV without RPBE)", "signs": "agree"}, "rates": {"about": "By transition-state theory, at kT/h over the highest in free energy of the top and the two sides, with no tunnelling, diffusion or count of equivalent paths. Where two fragments meet, a constant is per site, and is to be multiplied by both coverages. The adsorbate's atoms vibrate harmonically on a rigid slab, with imaginary modes and those under 50 cm⁻¹ raised to that, which understates the entropy of what is loosely bound. They leave out the layer's own vibrations and the entropy of its arrangements.", "°C": [200, 300, 400], "forward": {"rev-vdW-DF2_zero_point_change_to_the_top_eV": -0.13, "rev-vdW-DF2_prefactor_over_the_top_at_300_°C_per_s": "2.3e+13", "log10_rate_constant_per_s": {"rev-vdW-DF2": [11.3, 11.8, 12.0], "r²SCAN+rVV10": [10.4, 10.9, 11.3], "optB88-vdW": [11.7, 12.1, 12.3], "RPBE": [13.0, 13.1, 13.1], "range": [2.6, 2.2, 1.8], "range_without_RPBE": [1.3, 1.2, 1.0]}}, "backward": {"rev-vdW-DF2_zero_point_change_to_the_top_eV": -0.08, "rev-vdW-DF2_prefactor_over_the_top_at_300_°C_per_s": "1.0e+13", "log10_rate_constant_per_s": {"rev-vdW-DF2": [-2.7, 0.1, 2.1], "r²SCAN+rVV10": [-3.5, -0.6, 1.5], "optB88-vdW": [-2.2, 0.5, 2.4], "RPBE": [-2.0, 0.7, 2.6], "range": [1.5, 1.3, 1.1], "range_without_RPBE": [1.3, 1.1, 0.9]}}, "from_the_gas": {"about": "Of an ideal gas that is trapped at every collision, and then either leaves or takes this step, on 15 sites a nm². It assumes a free way to where the path begins, which may be a ready hole in the layer, so the real chance may be orders of magnitude lower.", "collisions_per_site_and_s_at_10_Pa": [12000.0, 11000.0, 10000.0], "log10_chance_per_collision_if_the_way_in_is_free": {"rev-vdW-DF2": [-1.1, -1.6, -1.9], "r²SCAN+rVV10": [0.0, -0.3, -0.6], "optB88-vdW": [-1.0, -1.5, -1.8], "RPBE": [-13.1, -11.5, -10.4], "range": [13.1, 11.2, 9.8], "range_without_RPBE": [1.1, 1.3, 1.3]}}}, "in_rev-vdW-DF2": {"apart": {"HCOOH*": "O to 3 Mo; C to 3 Mo; O to 1 Mo", "H*": "H to 3 Mo", "HCOO*": "O to 1 Mo (×2)"}, "along_the_path": {"before": {"eV_against_the_top_on_the_structures_mesh": -0.14, "parting_O4–H5_Å": 1.0, "bonded": "O to 2 Mo"}, "top": {"eV_against_the_top_on_the_structures_mesh": 0.0, "parting_O4–H5_Å": 1.23, "bonded": "O to 2 Mo"}, "after": {"eV_against_the_top_on_the_structures_mesh": -1.18, "parting_O4–H5_Å": 3.37, "bonded": "O to 2 Mo; H to 3 Mo"}}, "at_the_top": {"bonds_to_the_slab_Å": {"O1–Mo(s)": [2.19, 2.3]}, "own_bonds_Å": {"O1–C2": 1.28, "C2–H3": 1.1, "C2–O4": 1.26, "O4–H5": 1.23}, "bader_charge_e": -0.44, "bader_charges_e": {"O1": -1.21, "C2": 1.52, "H3": 0.1, "O4": -1.08, "H5": 0.22}, "work_function_eV": {"the_layer_alone": 4.39, "with_it": 4.2}, "wavenumbers_cm-1": "1167i 114 153 186 236 301 336 678 707 917 1141 1265 1309 1538 3007", "to_the_nearest_spectators_Å": ["H5–I(l) 2.98", "O1–I(l) 3.18", "O1–I(l) 3.28"], "structure_Å": "O1 0.00 0.00 1.84; C2 -0.69 -0.77 2.61; H3 -1.09 -0.34 3.53; O4 -0.93 -1.98 2.34; H5 -0.68 -2.13 1.14; Mo(s) 1.08 -0.76 0.10; Mo(s) -0.89 1.15 0.06; I(l) 0.17 -4.99 1.15; I(l) 2.60 -1.73 2.44; I(l) -2.05 2.47 2.49"}}, "notes": ["In RPBE the reactant lies above the free molecule at this structure, so barriers and rates from that state mean little there."], "doubts": ["The barrier to getting through the layer from the gas has no estimate here, and may be what limits this step."], "run_times": ["a search for a fragment's layers with the learned potential PET-MAD (78 atoms): 1,413 s on 16 vCPUs (AMD EPYC).", "anneals by molecular dynamics, and relaxations with a learned potential, and not DFT (72 atoms): 88 s on one shared H100.", "relaxations with a learned potential, and not DFT (72 atoms): 1 s on one shared H100.", "rev-vdW-DF2 relaxation of a slab in our DFT code, 4 runs (72 atoms): 96 to 113 s each on 16 vCPUs (AMD EPYC).", "rev-vdW-DF2 single point on a slab in our DFT code, with a search for lower electronic states, 3 runs (72 to 77 atoms): 29 to 505 s each on 16 vCPUs (AMD EPYC).", "a search for a fragment's poses with the learned potential PET-MAD (71 atoms): 361 s on 16 vCPUs (Intel Xeon).", "a search for a step's saddles with the learned potential PET-MAD, 2 runs (71 to 77 atoms): 892 to 1,284 s each on 16 vCPUs (Intel Xeon).", "a search for a fragment's poses among spectators with the learned potential PET-MAD (77 atoms): 378 s on 16 vCPUs (AMD EPYC).", "rev-vdW-DF2 search for a saddle and its ends in our DFT code, with the learned potential PET-MAD choosing the steps (77 atoms): 1,178 s on 16 vCPUs (Intel Xeon).", "r²SCAN+rVV10 single point on a slab in our DFT code, with a search for lower electronic states, 2 runs (72 to 77 atoms): 152 to 238 s each on 16 vCPUs (AMD EPYC).", "optB88-vdW single point on a slab in our DFT code, with a search for lower electronic states, 2 runs (72 to 77 atoms): 74 to 90 s each on 16 vCPUs (AMD EPYC).", "RPBE single point on a slab in our DFT code, with a search for lower electronic states, 2 runs (72 to 77 atoms): 52 to 70 s each on 16 vCPUs (AMD EPYC).", "rev-vdW-DF2 force constants of an adsorbate by finite differences in our DFT code (77 atoms): 488 s on 16 vCPUs (AMD EPYC)."]}